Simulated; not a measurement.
{"formula": "KGa3I8", "space_group": "C2/m", "property": "electric field gradients and quadrupole couplings", "method": {"name": "r²SCAN+rVV10", "program": "dft", "known_error": "In our tests on 74 crystals, 83 quadrupole couplings of various elements lay typically 10% from the measured ones, and within 25% four times in five, though small ones can be far off."}, "notes": ["The gradients are for atoms at rest. Vzz is the tensor's principal value of largest size. A coupling is the size of eQVzz/h, for the isotope's tabulated quadrupole moment Q (Stone, IAEA, INDC(NDS)-0833, 2021). A site's number counts its element's sites in the structure's order.", "Spin–orbit coupling is left out, which can move the gradients at and beside I. In our tests it moved some heavy elements' by next to nothing, and Bi's in Bi₂Se₃ by over half.", "The remaining notes are on the crystal's structure and ground state.", "The gap of a halide in r²SCAN+rVV10 is typically 25 to 35% too narrow, by our tests."], "caution": "Some of these results are doubtful; see the notes after them.", "structure": {"cell": {"a": 11.631, "b": 8.374, "c": 10.684, "beta": 94.32}, "sites": [["K", "2a", 0, 0, 0], ["Ga", "2c", 0, 0, 0.5], ["Ga", "4i", 0.4037, 0, 0.7369], ["I", "4i", 0.2773, 0, 0.5321], ["I", "4i", 0.3064, 0, 0.9429], ["I", "8j", 0.0356, 0.2517, 0.7375]], "relaxed_in": "r²SCAN+rVV10", "starting_structure": "a calculated one from the Alexandria database"}, "values": {"sites": {"K": {"Vzz_1e21_V_per_m2": -1.16, "asymmetry": 0.86, "isotope": "39K", "quadrupole_coupling_size_MHz": 1.7, "highest_NQR_line_MHz": 0.948}, "Ga1": {"Vzz_1e21_V_per_m2": -1.33, "asymmetry": 0.15, "isotope": "69Ga", "quadrupole_coupling_size_MHz": 5.51, "highest_NQR_line_MHz": 2.76}, "Ga2": {"Vzz_1e21_V_per_m2": -1.9, "asymmetry": 0.12, "isotope": "69Ga", "quadrupole_coupling_size_MHz": 7.87, "highest_NQR_line_MHz": 3.94}, "I1": {"Vzz_1e21_V_per_m2": 63.0, "asymmetry": 0.28, "Vzz_axis": "towards a neighbouring Ga", "isotope": "127I", "quadrupole_coupling_size_MHz": 1049, "highest_NQR_line_MHz": 310}, "I2": {"Vzz_1e21_V_per_m2": 61.8, "asymmetry": 0.07, "Vzz_axis": "towards a neighbouring Ga", "isotope": "127I", "quadrupole_coupling_size_MHz": 1029, "highest_NQR_line_MHz": 308}, "I3": {"Vzz_1e21_V_per_m2": 53.7, "asymmetry": 0.16, "Vzz_axis": "towards a neighbouring Ga", "isotope": "127I", "quadrupole_coupling_size_MHz": 893, "highest_NQR_line_MHz": 267}}}, "ground_state": {"method": "r²SCAN+rVV10", "program": "dft", "energy_above_hull_meV_per_atom": 56, "magnetic_order": "none"}, "notes_on_the_results": {"notes": ["By Löwdin's projections, I1's p orbital along the axis of Vzz holds 1.43 electrons, and the two across it 1.87 each on average; I2's p orbital along the axis of Vzz holds 1.47 electrons, and the two across it 1.91 each on average; I3's p orbital along the axis of Vzz holds 1.48 electrons, and the two across it 1.87 each on average. These counts move charge from anions to cations, so they compare only between sites with like neighbours, and to about 0.03 electron. In our tests such counts followed large changes of a gradient, but not always those of about 10%.", "Where the asymmetry is near 1, Vzz's sign and axis say little."]}, "run_times": {"this_property": ["r²SCAN+rVV10 single point with electric field gradients (12 atoms, 96 k-points): 17 s on 16 vCPUs (Intel Xeon).", "r²SCAN+rVV10 single point (12 atoms, 96 k-points): 30 s on 16 vCPUs (Intel Xeon).", "Together these used 13 vCPU-minutes."]}}